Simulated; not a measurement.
{"formula": "Al2SnO4", "space_group": "Ama2", "property": "second-order optical susceptibility", "method": {"name": "r²SCAN perturbation theory to third order, for the electrons at low frequency with the ions held", "program": "The DFT code, with our own scripts for the figures over directions", "known_error": "In our tests on 17 crystals with gaps over 1.5 eV in r²SCAN, a main entry was typically 15% from the one measured with infrared light and at worst 3 times it, in NaNO₂, and small entries were far rougher."}, "notes": ["The response has local fields but no excitons, and keeps r²SCAN's own gap, which is about 4.1 eV on its k-mesh, though a mesh can miss the band edges.", "d is half of χ⁽²⁾, in Voigt's notation with x, y and z along a, b and c. Symmetry, and Kleinman's at low frequency, gives the entries that aren't listed, and all change sign in the inverted crystal.", "A powder's d is Kurtz and Perry's root mean square over orientations, which ignores phase matching. The largest d is a size, without its sign.", "Where a cation has a lone pair, as Pb, Bi and Sn can, r²SCAN can greatly overstate the polar distortion, as it did in PbTiO₃ and Sn₂P₂S₆.", "The values leave out spin–orbit coupling.", "The remaining notes are on the crystal's structure and ground state.", "The gap in r²SCAN is typically 20 to 30% too narrow, by our tests."], "structure": {"cell": {"a": 8.311, "b": 9.404, "c": 5.036}, "sites": [["Al", "8c", 0.0533, 0.1704, 0], ["Sn", "4b", 0.25, 0.051, 0.4803], ["O", "4a", 0, 0, 0.0947], ["O", "4b", 0.25, 0.1839, 0.1405], ["O", "8c", 0.0666, 0.1977, 0.6534]], "relaxed_in": "r²SCAN", "starting_structure": "a calculated one, made by putting other elements into a structure from the Materials Project or the Crystallography Open Database and relaxing it with the learned potential PET-OMat"}, "values": {"powder_d_pm_per_V": 1.59, "largest_d_with_pump_and_harmonic_polarised_alike_pm_per_V": 2.76, "light_polarised_for_that_d": "along c", "d_pm_per_V": {"d33": -2.76, "d31": -0.97, "d32": -0.57}, "refractive_indices_for_light_polarised": {"along a": 1.877, "along b": 1.805, "along c": 1.901}, "miller_ratio_pm_per_V": 0.106}, "ground_state": {"method": "r²SCAN", "program": "dft", "energy_above_hull_meV_per_atom": 82, "magnetic_order": "none"}, "notes_on_the_results": {"notes": ["Miller's ratio is the powder's d over the cube of the mean linear susceptibility. The run bounds its own numerical error at 0.01 pm/V in an entry of d."]}, "run_times": {"this_property": ["r²SCAN DFPT Raman tensors and χ⁽²⁾ with their ground state (14 atoms, 18 k-points, 75-point k-mesh for the density and further k-points of its own for the field's response): 44 s on 16 vCPUs (AMD EPYC)."]}}